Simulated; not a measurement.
{"formula": "Sr2Ni4GeP3", "space_group": "P4mm", "property": "relaxed structure and formation energy", "method": {"name": "r²SCAN", "program": "dft", "known_error": "On compounds other than oxides and halides in our tests, it missed measured formation enthalpies by 0.06 eV per atom and volumes by 1.6% on average. Its competing phases and elements may have used any of our builds. Put on one zero, their energies agreed within 0.13 meV per atom in nine of ten, but about one magnetic run in fifty ended in another state."}, "notes": ["A learned potential took the relaxation's first steps, and DFT finished it. No distortion of lower symmetry was looked for, except any that an order of spins or orbitals brings, so the crystal may be unstable against one.", "The hull is built from a list of measured and predicted phases of these elements, in the same method. Most of those were relaxed by a learned potential and then loosely by DFT, which in a few left the potential's cell as it was.", "In our tests the cohesive energies of 22 transition metals missed by 0.4 eV per atom on average, and a compound carries its elements' errors in proportion.", "The states at the Fermi level are averaged over about 0.1 eV.", "A label such as Sr1 counts that element's sites, in the structure's order.", "Our list of phases has no other structure of this formula, so none was compared."], "values": {"formation_energy_eV_per_atom": -0.78, "energy_above_hull_meV_per_atom": 32, "cohesive_energy_eV_per_atom": 4.4, "band_gap_eV": 0.0, "states_at_fermi_level_per_eV_per_atom": 0.6, "unenhanced_sommerfeld_coefficient_mJ_per_K2_per_mol_of_atoms": 1.41, "density_g_per_cm3": 5.65, "volume_Å3_per_atom": 16.92, "magnetic_order": "none", "dimensions_of_bonding": 3, "is_polar": true, "nearest_neighbours_Å": {"Ni–P": 2.22, "Ni–Ge": 2.33, "Sr–P": 3.17}, "neighbours": {"Sr1": "8 P (4 at 3.25 and 4 at 3.28 Å) [SrP₈ cube; 1 more P at 3.79 Å]", "Sr2": "4 P at 3.17 Å and 4 Ge at 3.21 Å [1 more P at 3.63 Å]", "Ni1": "4 P (2 at 2.25 and 2 at 2.26 Å) [NiP₄ tetrahedron, angles 103 to 123°]", "Ni2": "2 P at 2.22 Å, 2 Ge at 2.33 Å and 4 Ni at 2.80 Å", "Ge": "4 Ni at 2.33 Å, 1 P at 3.06 Å and 4 Sr at 3.21 Å [4 more P at 3.58 Å]", "P1": "4 Ni at 2.26 Å, 1 Ge at 3.06 Å and 4 Sr at 3.17 Å", "P2": "4 Ni at 2.25 Å and 4 Sr at 3.25 Å [PNi₄Sr₄ square antiprism]", "P3": "4 Ni at 2.22 Å and 4 Sr at 3.28 Å [PNi₄Sr₄ square antiprism]"}, "shortest_distances_of_other_pairs_Å": {"Sr–Ni": 3.24, "Sr–Sr": 3.96, "Ge–Ge": 3.96}, "lowest_mixture_of_other_formulas": [{"formula": "SrNi5GeP2", "space_group": "Cmcm", "share_of_atoms": 0.45, "formation_energy_eV_per_atom": -0.672, "structure_is_from": "our own calculations"}, {"formula": "Sr4GeP4", "space_group": "P-43n", "share_of_atoms": 0.257, "formation_energy_eV_per_atom": -1.154, "structure_is_from": "the Materials Project"}, {"formula": "SrNi5P3", "space_group": "Cmcm", "share_of_atoms": 0.257, "formation_energy_eV_per_atom": -0.764, "structure_is_from": "the Materials Project"}, {"formula": "SrNiGe3", "space_group": "I4mm", "share_of_atoms": 0.036, "formation_energy_eV_per_atom": -0.462, "structure_is_by_analogy": true}], "energy_above_that_mixture_meV_per_atom": 32}, "structure": {"cell": {"a": 3.961, "c": 10.782}, "sites": [["Sr", "1a", 0, 0, 0], ["Sr", "1b", 0.5, 0.5, 0.4889], ["Ni", "2c", 0.5, 0, 0.2509], ["Ni", "2c", 0.5, 0, 0.7492], ["Ge", "1a", 0, 0, 0.6352], ["P", "1a", 0, 0, 0.3512], ["P", "1b", 0.5, 0.5, 0.1521], ["P", "1b", 0.5, 0.5, 0.8417]], "relaxed_in": "r²SCAN", "before_relaxation": {"source": "a calculated one, made by putting other elements into a structure from the Materials Project or the Crystallography Open Database and relaxing it with the learned potential PET-OMat", "space_group": "P4mm", "cell": {"a": 4.016, "c": 10.334}, "sites": [["Sr", "1a", 0, 0, 0], ["Sr", "1b", 0.5, 0.5, 0.4901], ["Ni", "2c", 0.5, 0, 0.2474], ["Ni", "2c", 0.5, 0, 0.7531], ["Ge", "1a", 0, 0, 0.6311], ["P", "1a", 0, 0, 0.355], ["P", "1b", 0.5, 0.5, 0.1432], ["P", "1b", 0.5, 0.5, 0.8507]]}}, "notes_on_the_results": {"notes": ["Through its 8 P, Sr1 shares faces with 4 Sr, edges with 4 Sr and 8 Ni, and corners with 16 Ni. Through its 4 P, Sr2 shares edges with 4 Sr and 4 Ni, and corners with 4 Sr (Sr–P–Sr 124°) and 8 Ni. Through its 4 P, Ni1 shares edges with 4 Sr and 4 Ni, and corners with 8 Sr and 4 Ni (Ni–P–Ni 123°). Through its 2 P, Ni2 shares edges with 2 Sr, and corners with 4 Sr and 6 Ni (Ni–P–Ni 78 to 127°). That count leaves out Ge.", "The formation energy is relative to fcc Sr (ferromagnetic in r²SCAN, unlike the real metal; the moments lower that metal by about 8 meV per Sr atom), ferromagnetic fcc Ni, diamond Ge and black P (measured enthalpies usually start from red P or else from white P, which lies higher).", "No lower state came from starting with parallel or opposed spins."]}, "run_times": {"relaxation_and_ground_state": ["The learned potential PET-OMat, first guess at the structure, which DFT may not use (10 atoms): 11 s on 4 vCPUs (AMD EPYC).", "r²SCAN single point, 11 runs (10 atoms): from 14 s (64 k-points, spin-polarised) to 34 s (196 k-points, spin-polarised, light settings) on 4 vCPUs (AMD EPYC), summing to 4.6 min.", "r²SCAN relaxation, 2 runs (10 atoms): 15 s (256 k-points, 7 steps) and 22 s (486 k-points, 5 steps) on 16 vCPUs (AMD EPYC).", "r²SCAN single point with band energies (10 atoms, 256 k-points, bands at 126 k-points): 14 s on 16 vCPUs (AMD EPYC).", "Together these used 33 vCPU-minutes."]}}